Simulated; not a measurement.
{"film": "amorphous In–Ga–Zn oxide (In:Ga:Zn = 4:2:3)", "defect": "an oxygen vacancy", "method": "Plane-wave PAW DFT in VASP 6.6.1, with the potentials In_d, Ga_d_GW, Zn, O and H, at 450 eV, in a periodic amorphous cell of about 72 metal atoms, made self-consistent at the one k-point (¼, ¼, ¼). Each run begins with a rough one in PBEsol, which in a charged cell gives a BRMIX warning, as it starts from neutral atoms. Every run is a single point at a structure that r²SCAN relaxed in our DFT code, in a cell that a learned potential had quenched. A defect's structure is a minimum from a search about one site. It needn't be the lowest there, nor its charge the stable one. The cell has one defect for about 100 O, and a uniform background cancels any charge. Its O are matched to the perfect film's by the least movement, which also names any vacant site, and a distance from the defect is from the nearest of that site and its H. r²SCAN and LAK are meta-GGAs, and HSE06 is a screened hybrid. A quadrupole coupling, as NMR sees it, is C_Q = eQV_zz/h, where V_zz is the largest principal value in size of the electric field gradient at the nucleus, with the atoms at rest and no spin. η is that tensor's asymmetry, from 0 to 1, and near 1 the sign of C_Q means little. Q is 2.85783 for ²H, −25.58 for ¹⁷O, 772 for ¹¹⁵In, 107 for ⁷¹Ga and 122 for ⁶⁷Zn, in mb (Pyykkö, Mol. Phys. 116, 1328, 2018), the last good to 8%. The cores are frozen, so their polarisation is left out. The atoms described are any H, any hydroxyl's O, the nearest metal to any H on metal and, where electrons are trapped, the nearby metal or pair of metals whose spheres gain most s electrons in r²SCAN. Beside an H, those must also match the metals that hold the electrons in our DFT code. If that leaves no O or no metal, the most changed one is added, which is that within 4 Å whose 1s level the defect moves most, up or down. In, Ga and Zn count as bonded to O within 2.65, 2.35 and 2.5 Å, and to H within 2.45, 2.2 and 2.25, and H to O within 1.3.", "film's_making": "The film is modelled by 6 cubic, periodic and stoichiometric cells of 168 atoms, with no surface and no hydrogen of their own. A learned potential cooled each from a melt, at 10 K/ps from 1,900 to 700 K, at no pressure. 2 more of this film's cells were dropped for beginning to crystallise. r²SCAN relaxed the cells to zero pressure, though a cube keeps a shear stress of about 1 GPa, and aged them: it put a vacancy (neutral, and +2) or a proton at each O, or a hydride beside each metal atom, relaxed, undid that and relaxed again, and kept any form that was over 0.04 eV lower with no O–O or metal–metal bond. A wider search can still find lower ones. A sputtered or ALD film isn't made so, and its structure may differ.", "known_errors": "Against PySCF's r²SCAN with all electrons in 11 small molecules, the gradients at In, Ga and Zn were on average 10 to 12% too small with the usual potentials, and 2 to 4% with semicore ones, which free the next s and p shells. With either they were about 4% too small at O, and 3% too large at H. In four cells of amorphous InGaZnO₄, semicore potentials raised In's by 10%, Ga's by 9% and Zn's by 4%. No value here is corrected for that. In five defects' cells with the usual potentials, a cutoff of 600 eV or four k-points moved an element's in r²SCAN by under 1% on average. No larger cell was tried, and no second code has repeated a film.", "lab_check": "Against seven measured couplings of Zn, Ga and O in crystalline oxides and hydroxides, r²SCAN's median miss was 20%, which misses our bar of 15%, LAK's 20% and HSE06's 18%. r²SCAN's were 20 to 26% too small at three Ga, 43% at the one Zn, and up to 17% too large at three O. With semicore potentials, which we tried afterwards, its median miss was 18%. We found none at In or H, or in a film.", "series": "Quadrupole couplings: oxygen vacancies in amorphous In–Ga–Zn oxide (In:Ga:Zn = 4:2:3)", "cell": {"name": "cell 6, site 86", "atoms_with_no_defect": "In32 Ga16 Zn24 O96", "side_Å": 13.03, "film's_density_g/cm³": 6.04}, "charge": "+2", "metals_about_the_vacant_site_in_the_perfect_film": "In2GaZn", "atoms_within_4_Å_of_the_defect_or_described_below,_by_their_numbers_in_this_cell,_xyz_in_Å": "the vacant site: 0.00 0.00 0.00; In 18: 1.78 -0.48 0.88; O 158: 0.45 -2.12 0.64; O 126: 1.15 1.98 0.03; Zn 58: -0.91 1.04 1.86; Ga 47: -0.28 2.03 -1.09; O 76: -1.72 1.72 0.13; O 144: -0.71 0.87 -2.43; O 75: 0.59 -0.01 2.61; In 26: -0.99 -2.40 -0.80; O 139: -2.76 -1.21 -0.71; O 109: 0.11 -1.94 -2.45; O 147: 2.88 -1.11 -0.89; O 156: -2.22 -0.19 2.54; In 17: -3.08 0.77 -1.17; Zn 49: 1.98 -2.01 -2.32; O 85: -0.46 2.96 2.21; O 146: 3.27 0.85 1.73; In 1: -3.26 -1.64 1.51; In 24: -0.21 -0.56 -3.94", "about_this_form": ["This form is a minimum in r²SCAN, but not in HSE06. Relaxing it in HSE06 in our DFT code led to another structure, with a move of 1.2 Å and a formation energy about 0.5 eV lower. All values here, HSE06's included, are at r²SCAN's structure.", "A wider search in r²SCAN has since found a lower form at this site and charge."], "nuclei": [{"nucleus": "¹⁷O of atom 76", "is": "the most changed O within 4 Å", "neighbours_(and_how_many_O_each_metal_has)": "Ga at 1.91 Å (4 O), Zn at 2.03 Å (4 O), In at 2.11 Å (4 O), In at 2.22 Å (5 O)", "from_the_defect_Å": 2.43, "in_the_perfect_film": "Ga at 1.92 Å (4 O), In at 2.03 Å (4 O), In at 2.11 Å (5 O), Zn at 2.38 Å (5 O)", "moved_from_there_Å": 0.38, "in_the_perfect_film_in_r²SCAN": {"C_Q_MHz": 4.3, "η": 0.15}, "C_Q_MHz": {"r²SCAN": -1.45, "LAK": 1.33, "HSE06": -1.6}, "η": {"r²SCAN": 0.96, "LAK": 0.94, "HSE06": 0.92}}, {"nucleus": "⁷¹Ga of atom 47", "is": "the most changed metal within 4 Å", "neighbours": "O at 1.82, 1.83, 1.91 and 1.99 Å; nearest metal Zn at 2.89 Å", "from_the_defect_Å": 2.32, "in_the_perfect_film": "O at 1.83, 1.83, 1.87 and 1.92 Å; nearest metal Zn at 2.92 Å", "moved_from_there_Å": 0.52, "in_the_perfect_film_in_r²SCAN": {"C_Q_MHz": 20.2, "η": 0.6}, "C_Q_MHz": {"r²SCAN": -26.8, "LAK": -26.9, "HSE06": -28.2}, "η": {"r²SCAN": 0.59, "LAK": 0.6, "HSE06": 0.57}}], "other_atoms_within_4_Å": {"columns": "the atom (and its neighbours), its distance from the defect in Å, C_Q in MHz in the perfect film in r²SCAN, the same here in r²SCAN, LAK and HSE06, and η here in r²SCAN", "rows": ["In 18 (5 O, was 6 O) 2.04 110 276 273 293 0.15", "O 158 (In3, was In4) 2.26 2.19 4.56 4.19 4.88 0.32", "O 126 (InGa, was InGaZn) 2.29 5.49 5.99 5.71 6.14 0.74", "Zn 58 (4 O, was 5 O) 2.32 -13.4 31.8 32.5 32.0 0.27", "O 144 (InGaZn) 2.67 4.55 -4.27 -3.93 -4.49 0.29", "O 75 (In2Zn2) 2.68 2.31 3.06 2.87 3.21 0.46", "In 26 (5 O, was 6 O) 2.72 238 302 299 320 0.33", "O 139 (In3Zn) 3.10 2.62 -2.22 -1.96 -2.46 0.85", "O 109 (In2Zn) 3.13 5.51 5.41 4.98 5.65 0.54", "O 147 (In2GaZn) 3.21 3.18 3.23 2.94 3.40 0.52", "O 156 (In2Zn2, was In2Zn) 3.38 5.04 2.67 2.42 2.87 0.78", "In 17 (4 O) 3.39 51 -171 -171 -182 0.31", "Zn 49 (4 O) 3.65 30.4 30.2 30.8 30.8 0.38", "O 85 (In3Zn) 3.72 -1.25 1.74 1.61 1.85 0.92", "O 146 (InGaZn, was In2Ga) 3.79 3.40 -3.30 -3.10 -3.51 0.36", "In 1 (5 O) 3.95 157 196 194 207 0.21", "In 24 (5 O) 3.99 139 200 197 211 0.44"]}, "run_times": ["r²SCAN ground state, with core levels and field gradients, in VASP, 2 runs (167 to 168 atoms): 461 to 496 s each on 16 vCPUs (AMD EPYC).", "LAK ground state, with core levels and field gradients, in VASP (167 atoms): 731 s on 16 vCPUs (AMD EPYC).", "HSE06 ground state, with core levels and field gradients, in VASP (167 atoms): 2,852 s on 16 vCPUs (Intel Xeon)."]}